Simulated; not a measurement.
{"formula": "C12H8F2OS", "space_group": "P-1", "property": "spin–orbit splittings at the band edges", "method": {"name": "r²SCAN with spin–orbit coupling", "program": "dft", "known_error": "In our tests on 11 semiconductors with no atom heavier than tellurium, r²SCAN's split-off energies were typically 5% under the measured ones (in Carrier and Wei, arXiv:cond-mat/0403409), while its gaps are usually too narrow, and its spin splittings have had only one test against measurement (Sakano et al., arXiv:1205.3005)."}, "notes": ["The bands, and so the gap, were made self-consistent with spin–orbit coupling, with no atom moved.", "The crystal has an inversion, which with time reversal keeps every level twofold, so no band's spins are split.", "Coordinates of k are in the reciprocal axes of the conventional cell.", "The remaining notes are on the crystal's structure and ground state.", "In a crystal of molecules, the gap in r²SCAN+rVV10 was typically 35 to 45% narrower than by G₀W₀ in our tests."], "structure": {"cell": {"a": 6.769, "b": 8.596, "c": 8.732, "alpha": 110.18, "beta": 95.48, "gamma": 88.51}, "sites": [["C", "2i", 0.1501, 0.2114, 0.1247], ["C", "2i", 0.1689, 0.1983, 0.2798], ["C", "2i", 0.1733, 0.364, 0.1053], ["C", "2i", 0.2119, 0.3361, 0.4199], ["C", "2i", 0.2136, 0.4979, 0.2463], ["C", "2i", 0.235, 0.4902, 0.4046], ["C", "2i", 0.2762, 0.6503, 0.5358], ["C", "2i", 0.2808, 0.7855, 0.4814], ["C", "2i", 0.3079, 0.6823, 0.7037], ["C", "2i", 0.3105, 0.9473, 0.5828], ["C", "2i", 0.3418, 0.8445, 0.8093], ["C", "2i", 0.3424, 0.9758, 0.7504], ["H", "2i", 0.1144, 0.1031, 0.0172], ["H", "2i", 0.1467, 0.0783, 0.2905], ["H", "2i", 0.1584, 0.3755, -0.015], ["H", "2i", 0.2246, 0.3248, 0.5402], ["H", "2i", 0.3062, 0.5816, 0.7517], ["H", "2i", 0.3105, 0.0488, 0.5362], ["H", "2i", 0.3656, 0.8683, 0.9398], ["H", "2i", 0.3687, 0.1016, 0.8334], ["O", "2i", 0.2346, 0.7868, 0.1436], ["S", "2i", 0.2422, 0.7074, 0.2648], ["F", "2i", -0.0107, 0.7308, 0.2851], ["F", "2i", 0.4953, 0.6742, 0.2615]], "relaxed_in": "r²SCAN+rVV10", "starting_structure": "a measured one from the Crystallography Open Database"}, "values": {"r²SCAN_gap_without_the_coupling_eV": 3.11, "r²SCAN_gap_with_the_coupling_eV": 3.11, "valence_top_at": "zone-boundary point k = (0, 0.5, 0)", "conduction_bottom_at": "zone-boundary point k = (0.5, 0, −0.5)", "valence_spin_splitting_meV": 0, "valence_spin_splitting_coefficient_α_eV_Å": 0, "conduction_spin_splitting_meV": 0, "conduction_spin_splitting_coefficient_α_eV_Å": 0}, "ground_state": {"method": "r²SCAN+rVV10", "program": "dft", "energy_above_hull_meV_per_atom": 290, "magnetic_order": "none"}, "notes_on_the_results": {"notes": ["Without the coupling, neither edge is a threefold level that lies clear of the other bands, so no split-off energy is given."]}, "run_times": {"this_property": ["r²SCAN single point, 2 runs (48 atoms): 7 s (24 k-points) and 19 s (96 k-points) on 16 vCPUs (AMD EPYC).", "r²SCAN single point with band energies, 3 runs (48 atoms, 24 k-points): from 10 s (bands at 15 k-points) to 19 s (bands at 107 k-points) on 16 vCPUs (AMD EPYC), summing to 42 s.", "r²SCAN+SOC single point with band energies (48 atoms, 24 k-points, with a search for the band edges over many further k-points): 21 s on 16 vCPUs (AMD EPYC).", "Together these used 24 vCPU-minutes."]}}